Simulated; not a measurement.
{"formula": "RuCu3Al4", "space_group": "P4/mmm", "property": "relaxed structure and formation energy", "method": {"name": "r²SCAN", "program": "dft", "known_error": "On alloys and other crystals with few anions or none in our tests, it missed measured formation enthalpies by 0.05 eV per atom and volumes by 1.5% on average. Its competing phases and elements may have used any of our builds. Put on one zero, their energies agreed within 0.13 meV per atom in nine of ten, but about one magnetic run in fifty ended in another state."}, "notes": ["A learned potential took the relaxation's first steps, and DFT finished it. No distortion of lower symmetry was looked for, except any that an order of spins or orbitals brings, so the crystal may be unstable against one.", "The hull is built from a list of measured and predicted phases of these elements, in the same method. Most of those were relaxed by a learned potential and then loosely by DFT, which in a few left the potential's cell as it was.", "In our tests the cohesive energies of 22 transition metals missed by 0.4 eV per atom on average, and a compound carries its elements' errors in proportion.", "The states at the Fermi level are averaged over about 0.1 eV.", "A label such as Cu1 counts that element's sites, in the structure's order.", "The formation energy is relative to hcp Ru, fcc Cu and fcc Al.", "Our list of phases has no other structure of this formula, so none was compared."], "values": {"formation_energy_eV_per_atom": -0.376, "energy_above_hull_meV_per_atom": 58, "cohesive_energy_eV_per_atom": 4.42, "band_gap_eV": 0.0, "states_at_fermi_level_per_eV_per_atom": 0.35, "unenhanced_sommerfeld_coefficient_mJ_per_K2_per_mol_of_atoms": 0.84, "density_g_per_cm3": 6.4, "volume_Å3_per_atom": 12.97, "magnetic_order": "none", "dimensions_of_bonding": 3, "is_polar": false, "nearest_neighbours_Å": {"Cu–Al": 2.56, "Ru–Al": 2.56}, "neighbours": {"Ru": "8 Al at 2.56 Å and 6 Cu (4 at 2.96 and 2 at 2.97 Å)", "Cu1": "8 Al at 2.57 Å, 4 Cu at 2.96 Å and 2 Ru at 2.97 Å", "Cu2": "8 Al at 2.56 Å, 4 Ru at 2.96 Å and 2 Cu at 2.97 Å", "Cu3": "8 Al at 2.57 Å and 6 Cu (4 at 2.96 and 2 at 2.97 Å)", "Al": "2 Ru at 2.56 Å, 6 Cu (2 at 2.56 and 4 at 2.57 Å) and 6 Al (5 at 2.96 and 1 at 2.98 Å)"}, "lowest_mixture_of_other_formulas": [{"formula": "RuAl2", "space_group": "Fddd", "share_of_atoms": 0.375, "formation_energy_eV_per_atom": -0.769, "structure_is_from": "the Materials Project"}, {"formula": "Cu9Al4", "space_group": "P-43m", "share_of_atoms": 0.325, "formation_energy_eV_per_atom": -0.23, "structure_is_from": "the Materials Project"}, {"formula": "CuAl", "space_group": "C2/m", "share_of_atoms": 0.3, "formation_energy_eV_per_atom": -0.238, "structure_is_from": "the Materials Project"}], "energy_above_that_mixture_meV_per_atom": 58}, "structure": {"cell": {"a": 4.18, "c": 5.94}, "sites": [["Ru", "1a", 0, 0, 0], ["Cu", "1b", 0, 0, 0.5], ["Cu", "1c", 0.5, 0.5, 0], ["Cu", "1d", 0.5, 0.5, 0.5], ["Al", "4i", 0, 0.5, 0.2494]], "relaxed_in": "r²SCAN", "before_relaxation": {"source": "a calculated one from the Alexandria database", "space_group": "P4/mmm", "cell": {"a": 4.235, "c": 5.961}, "sites": [["Ru", "1a", 0, 0, 0], ["Cu", "1b", 0, 0, 0.5], ["Cu", "1c", 0.5, 0.5, 0], ["Cu", "1d", 0.5, 0.5, 0.5], ["Al", "4i", 0, 0.5, 0.2474]]}}, "notes_on_the_results": {"notes": ["No lower state came from starting with parallel or opposed spins."]}, "run_times": {"relaxation_and_ground_state": ["The learned potential PET-MAD, first guess at the structure, which DFT may not use (8 atoms): 8 s on 4 vCPUs (AMD EPYC).", "r²SCAN single point, 12 runs: from 3 s (8 atoms, 300 k-points, light settings) to 26 s (16 atoms, 144 k-points, spin-polarised, light settings) on 4 vCPUs, summing to 2.7 min.", "r²SCAN single point (16 atoms, 150 k-points, spin-polarised, light settings): 9 s on 16 vCPUs (Intel Xeon).", "r²SCAN relaxation (8 atoms, 392 k-points, 7 steps): 21 s on 4 vCPUs (Intel Xeon).", "r²SCAN relaxation (8 atoms, 864 k-points, 5 steps): 9 s on 16 vCPUs (Intel Xeon).", "r²SCAN single point with band energies (8 atoms, 490 k-points, bands at 207 k-points): 18 s on 4 vCPUs (Intel Xeon).", "Together these used 19 vCPU-minutes."]}}